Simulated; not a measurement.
{"material": "amorphous Ti₀.₇Hf₀.₃O₂ on GaN", "family": "amorphous insulators on GaN and silicon carbide", "design": {"channel": "GaN", "host": "Ti", "guest": "Hf", "share": 0.3, "nitrogen": 0}, "what": "one cell of amorphous Ti₀.₇Hf₀.₃O₂", "formula": "Hf10Ti24O68", "method": "Quenched from the melt with the learned potential PET-MAD, which also gave the vibrations, and relaxed with its cell in r²SCAN (our DFT code). The gap with vibrations is from one snapshot, so its difference from the gap at rest is noisy. A gap is at Γ. It passes over one filled level for every 20 anions, and up to as many empty ones that are spread over fewer than ten atoms. The number of empty levels that are passed over is 1 in r²SCAN, 0 in HSE06, and in dielectric-dependent PBE0 1 at rest and 1 in the snapshot. So those four gaps may not all end on the same level. With no empty level passed over in each, and the same filled ones, the gaps would be 3.32, 4.52, 4.88 and 4.63 eV. Our DFT code is version 0.2.0, and VASP is version 6.6.1, in our patched build r10. PET-MAD gives forces in two ways, as the gradient of its energy and by a quicker direct prediction, which needn't agree with it. This cell was quenched with the gradient, and the glasses in the method's own check against measurements with the direct forces. The optical permittivity is from r²SCAN in VASP.", "check_against_measurements": {"summary": "Barriers for holes were compared with 18 photoemission values from three groups, mostly of simple oxides on GaN. A change of insulator within one group's values was 0.63 eV off, against 1.03 eV for predicting no change, but among the metal oxides alone it was hardly better than predicting no change. Barriers for electrons failed the same check (1.6 eV off, no better than no change), and oxynitrides, the interface's own dipole and the other properties are unchecked.", "properties": {"barrier for holes": {"bar": "missed, with an error in a change of 0.63 eV, where 0.5 was allowed and predicting no change gives 1.03", "least_change_taken_as_resolved": "0.65 eV"}}, "failed": {"barrier for electrons": "an error in a change of 1.63 eV, against a bar of 0.50 and 1.60 for predicting no change"}}, "known_limit": "Against 12 measured cases on GaN and SiC, ten of this method's conduction edges were within about 0.8 eV, as often high as low. MgO's was about 3 eV too low, and that of an oxide of Al and Ti 1.5 eV too high. So a change in the barrier for electrons between insulators was no better than predicting none.", "caveats": ["By our own rule, a cell is partly crystallised if its cations' strongest Bragg peak is over half a perfect crystal's. Glassy ones have 0.15 to 0.4 of it, and some lie between.", "The hybrid's gaps of these glasses can miss those of real films by about 2 eV either way. Silica's is 9.9 eV against a measured 8.9 (Afanas'ev and Stesmans, 2000), and MgO's barriers on GaN are 2.3 eV for holes and 0.1 for electrons, against a measured 1.2 and 2.8 (Supardan and colleagues, 2019)."], "quench_ps": 14.7, "partly_crystallised": false, "density_g_cm3": 5.146, "optical_permittivity_zz": 4.807, "gap_ev": {"r2scan": 3.387, "hse06": 4.518, "dielectric_dependent_pbe0": 4.946, "dielectric_dependent_pbe0_with_vibrations": 4.702}, "cations": {"Hf": {"anions_around": 6.2, "median_bond_angstrom": 2.1}, "Ti": {"anions_around": 5.292, "median_bond_angstrom": 1.914}}, "largest_force_left_ev_angstrom": 0.019, "structure_from_learned_potential": {"lattice_angstrom": [[10.931, 0.0, 0.0], [0.0, 10.931, 0.0], [0.0, 0.0, 10.931]], "sites_fractional": [["O", 0.2701, 0.2397, 0.7836], ["O", 0.5771, 0.5592, 0.7748], ["O", 0.8657, 0.6046, 0.074], ["O", 0.0103, 0.5425, 0.2709], ["Ti", 0.0473, 0.5311, 0.9005], ["O", 0.5408, 0.2221, 0.7368], ["O", 0.0935, 0.5174, 0.7266], ["O", 0.9268, 0.2628, 0.0802], ["O", 0.7324, 0.495, 0.254], ["Ti", 0.3194, 0.0348, 0.074], ["Hf", 0.7647, 0.544, 0.8305], ["Hf", 0.0665, 0.4323, 0.4041], ["O", 0.4903, 0.4685, 0.307], ["O", 0.9499, 0.082, 0.5247], ["Hf", 0.7449, 0.7749, 0.6013], ["O", 0.6259, 0.4838, 0.5057], ["O", 0.194, 0.1465, 0.0415], ["Hf", 0.325, 0.2982, 0.5076], ["Ti", 0.1074, 0.939, 0.2519], ["O", 0.3618, 0.1342, 0.5752], ["O", 0.3762, 0.2391, 0.339], ["O", 0.0244, 0.9023, 0.3879], ["O", 0.5664, 0.7599, 0.6031], ["O", 0.7566, 0.2963, 0.4496], ["Ti", 0.0444, 0.9196, 0.5515], ["O", 0.1026, 0.6144, 0.0369], ["Ti", 0.6414, 0.394, 0.3377], ["Ti", 0.7665, 0.4181, 0.5764], ["O", 0.7478, 0.3731, 0.7312], ["O", 0.4101, 0.4479, 0.9152], ["O", 0.2902, 0.8961, 0.9978], ["O", 0.8743, 0.8015, 0.2061], ["O", 0.7551, 0.1156, 0.6423], ["O", 0.2492, 0.4276, 0.378], ["Ti", 0.0712, 0.2194, 0.1559], ["Hf", 0.4889, 0.5747, 0.6115], ["O", 0.9316, 0.4504, 0.5351], ["Hf", 0.3782, 0.8296, 0.5558], ["Ti", 0.3349, 0.404, 0.2365], ["Ti", 0.4879, 0.5923, 0.9301], ["Ti", 0.2669, 0.7102, 0.1048], ["O", 0.5851, 0.1165, 0.4164], ["Ti", 0.8231, 0.2915, 0.9596], ["O", 0.7041, 0.924, 0.0372], ["O", 0.7739, 0.8384, 0.7783], ["Ti", 0.9898, 0.6592, 0.1639], ["Ti", 0.3143, 0.7899, 0.8285], ["Ti", 0.7035, 0.5624, 0.099], ["Ti", 0.7523, 0.8211, 0.335], ["O", 0.3117, 0.5711, 0.1928], ["O", 0.048, 0.2704, 0.3082], ["O", 0.8444, 0.1599, 0.8526], ["O", 0.9438, 0.8977, 0.9881], ["O", 0.7345, 0.9189, 0.4868], ["O", 0.6867, 0.6723, 0.9456], ["O", 0.3829, 0.7816, 0.1994], ["O", 0.5857, 0.003, 0.8178], ["O", 0.6637, 0.2061, 0.9705], ["O", 0.6161, 0.741, 0.281], ["O", 0.1485, 0.7849, 0.8221], ["O", 0.1252, 0.7866, 0.1816], ["O", 0.0068, 0.2611, 0.7258], ["Ti", 0.9224, 0.1238, 0.6905], ["Hf", 0.7642, 0.0994, 0.4414], ["O", 0.1496, 0.3955, 0.9033], ["Ti", 0.9923, 0.6016, 0.6124], ["O", 0.2037, 0.349, 0.137], ["O", 0.706, 0.4361, 0.9899], ["O", 0.0132, 0.9886, 0.7279], ["O", 0.4951, 0.7823, 0.8864], ["O", 0.7802, 0.0044, 0.2763], ["O", 0.4145, 0.6708, 0.445], ["O", 0.2514, 0.0191, 0.2419], ["O", 0.5333, 0.5928, 0.0975], ["O", 0.4776, 0.0639, 0.1728], ["O", 0.9587, 0.7839, 0.6217], ["O", 0.1995, 0.8819, 0.552], ["O", 0.3649, 0.9246, 0.727], ["O", 0.4081, 0.1374, 0.9535], ["O", 0.4321, 0.3177, 0.1096], ["Hf", 0.9732, 0.8321, 0.8256], ["Ti", 0.6455, 0.8494, 0.8983], ["O", 0.3519, 0.6873, 0.6925], ["O", 0.3944, 0.4241, 0.6089], ["O", 0.1532, 0.3273, 0.5581], ["O", 0.8078, 0.7085, 0.4361], ["Ti", 0.6688, 0.1433, 0.794], ["O", 0.4233, 0.9319, 0.4176], ["Ti", 0.5524, 0.2032, 0.1], ["Ti", 0.4646, 0.6592, 0.2798], ["Ti", 0.1421, 0.3439, 0.7285], ["Hf", 0.4024, 0.1066, 0.7525], ["O", 0.9113, 0.4292, 0.8961], ["O", 0.0051, 0.0467, 0.1726], ["O", 0.9317, 0.6485, 0.8302], ["O", 0.3246, 0.6601, 0.9522], ["Hf", 0.3023, 0.306, 0.9684], ["O", 0.0964, 0.6032, 0.4966], ["O", 0.795, 0.5933, 0.6491], ["Ti", 0.4452, 0.0777, 0.3465], ["Ti", 0.8504, 0.9455, 0.1192], ["O", 0.6395, 0.2649, 0.2229]]}, "structure_after_r2scan": {"lattice_angstrom": [[11.016, 0.136, -0.129], [0.136, 10.744, -0.177], [-0.129, -0.177, 10.97]], "sites_fractional": [["O", 0.2643, 0.2343, 0.7904], ["O", 0.5736, 0.5626, 0.782], ["O", 0.8984, 0.5682, 0.0573], ["O", 0.0219, 0.5559, 0.28], ["Ti", 0.0298, 0.5245, 0.9199], ["O", 0.5343, 0.2314, 0.746], ["O", 0.0918, 0.5131, 0.745], ["O", 0.9284, 0.267, 0.0845], ["O", 0.738, 0.5019, 0.2414], ["Ti", 0.3179, 0.0275, 0.0804], ["Hf", 0.7631, 0.5453, 0.8245], ["Hf", 0.0757, 0.4423, 0.4123], ["O", 0.4955, 0.47, 0.2976], ["O", 0.9436, 0.0738, 0.5239], ["Hf", 0.7437, 0.7817, 0.6006], ["O", 0.632, 0.496, 0.4923], ["O", 0.1909, 0.1395, 0.0466], ["Hf", 0.3288, 0.298, 0.5113], ["Ti", 0.1106, 0.9407, 0.2642], ["O", 0.3656, 0.1327, 0.5791], ["O", 0.3726, 0.2381, 0.3407], ["O", 0.0142, 0.8894, 0.385], ["O", 0.5674, 0.7652, 0.6064], ["O", 0.7607, 0.2991, 0.4368], ["Ti", 0.039, 0.9152, 0.5483], ["O", 0.1136, 0.6169, 0.0386], ["Ti", 0.6496, 0.4006, 0.3247], ["Ti", 0.7696, 0.4246, 0.5648], ["O", 0.7381, 0.3785, 0.7118], ["O", 0.4031, 0.431, 0.9176], ["O", 0.2845, 0.8849, 0.0032], ["O", 0.8551, 0.7795, 0.1906], ["O", 0.7488, 0.1201, 0.6369], ["O", 0.2559, 0.4364, 0.3849], ["Ti", 0.0705, 0.2192, 0.1636], ["Hf", 0.4966, 0.5784, 0.6081], ["O", 0.9362, 0.457, 0.5354], ["Hf", 0.375, 0.8347, 0.5558], ["Ti", 0.3347, 0.4039, 0.2417], ["Ti", 0.4791, 0.5728, 0.929], ["Ti", 0.2666, 0.7132, 0.0994], ["O", 0.5844, 0.1203, 0.409], ["Ti", 0.8187, 0.2941, 0.9654], ["O", 0.704, 0.9423, 0.0362], ["O", 0.7759, 0.8462, 0.7769], ["Ti", 0.9949, 0.6584, 0.1622], ["Ti", 0.3138, 0.7887, 0.8261], ["Ti", 0.7126, 0.5771, 0.0907], ["Ti", 0.7512, 0.8141, 0.3346], ["O", 0.3176, 0.5692, 0.1851], ["O", 0.0528, 0.275, 0.3161], ["O", 0.8408, 0.1652, 0.8498], ["O", 0.9465, 0.8915, 0.9942], ["O", 0.7279, 0.9192, 0.4815], ["O", 0.714, 0.6877, 0.951], ["O", 0.3778, 0.7838, 0.204], ["O", 0.5838, 0.0071, 0.8088], ["O", 0.6595, 0.2097, 0.9679], ["O", 0.6113, 0.7402, 0.284], ["O", 0.1497, 0.7891, 0.8145], ["O", 0.1246, 0.7907, 0.1825], ["O", 0.999, 0.2631, 0.7089], ["Ti", 0.9152, 0.1242, 0.6905], ["Hf", 0.7614, 0.0999, 0.4392], ["O", 0.1333, 0.3828, 0.9156], ["Ti", 0.9946, 0.601, 0.6276], ["O", 0.2006, 0.3474, 0.1459], ["O", 0.7032, 0.4456, 0.9828], ["O", 0.0098, 0.9899, 0.7299], ["O", 0.5001, 0.7895, 0.8912], ["O", 0.7875, 0.9986, 0.2774], ["O", 0.4141, 0.6714, 0.4451], ["O", 0.2546, 0.0204, 0.2483], ["O", 0.543, 0.5963, 0.0882], ["O", 0.4769, 0.0569, 0.1726], ["O", 0.9551, 0.7839, 0.6231], ["O", 0.1978, 0.892, 0.5414], ["O", 0.3596, 0.9248, 0.7297], ["O", 0.4026, 0.1264, 0.9578], ["O", 0.427, 0.3097, 0.1135], ["Hf", 0.9731, 0.8351, 0.8265], ["Ti", 0.6461, 0.8532, 0.8972], ["O", 0.3554, 0.6873, 0.6884], ["O", 0.4173, 0.4206, 0.6028], ["O", 0.162, 0.3377, 0.5668], ["O", 0.8076, 0.7043, 0.4357], ["Ti", 0.6653, 0.1486, 0.7897], ["O", 0.4284, 0.9309, 0.4216], ["Ti", 0.55, 0.1946, 0.0953], ["Ti", 0.4628, 0.6595, 0.2813], ["Ti", 0.1354, 0.3409, 0.7352], ["Hf", 0.4042, 0.1069, 0.7559], ["O", 0.8986, 0.4149, 0.8793], ["O", 0.0077, 0.0444, 0.1814], ["O", 0.9338, 0.6476, 0.8286], ["O", 0.3276, 0.6571, 0.946], ["Hf", 0.2904, 0.2957, 0.977], ["O", 0.1054, 0.6056, 0.5209], ["O", 0.7911, 0.5993, 0.6496], ["Ti", 0.4437, 0.0741, 0.3442], ["Ti", 0.8474, 0.9395, 0.1207], ["O", 0.6416, 0.2635, 0.214]]}, "run_times": ["r²SCAN and HSE06 on the channel's crystal in our DFT code (4 atoms): 11 s on 16 vCPUs (Intel Xeon).", "melt and quench of the insulator on the channel with PET-MAD, 10 runs (285 atoms): 932 to 2,369 s each on 16 vCPUs (AMD EPYC, Intel Xeon).", "r²SCAN relaxation of the stack in our DFT code, 10 runs (375 atoms): 422 to 1,216 s each on 16 vCPUs (AMD EPYC, Intel Xeon).", "melt, quench and vibrations of the glass with PET-MAD, on its energy's gradient, 6 runs (102 atoms): 4,078 to 4,319 s each on 4 vCPUs (AMD EPYC).", "r²SCAN relaxation of the glass in our DFT code, 6 runs (102 atoms): 180 to 432 s each on 16 vCPUs (AMD EPYC).", "levels of the glass in our DFT code, once with HSE06 and twice with dielectric-dependent PBE0, 6 runs (102 atoms): 377 to 1,117 s each on 16 vCPUs (AMD EPYC, Intel Xeon)."]}